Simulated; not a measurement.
{"formula": "Sr2TmNbO6", "space_group": "Imm2", "property": "core-level shift in X-ray photoemission", "of": {"line": "Sr 3d", "reference": "strontium, in space group 225"}, "method": {"name": "r²SCAN without spin–orbit coupling, with a core electron taken out of one atom in a supercell of 80 atoms, and the valence electrons relaxed (ΔSCF). Our own script subtracts the reference crystal's result", "program": "VASP 6.6.1, with our DFT code and pydefect 0.10.1 for a charged supercell's images", "known_error": "In our tests on 16 lines of oxides with a gap, 11 shifts were 0.4 to 1.5 eV above the measured ones, by 1.1 on average, and the others, which were Ti's and those of the narrow-gap Bi₂O₂Se, were up to 0.8 below them."}, "notes": ["The hole leaves the supercell charged. The screening part includes a correction of +0.48 eV for its periodic images, with the electrons' permittivity of 4.2 that our DFT code gives in r²SCAN.", "Counted from the valence band's top, as the known error's measurements of such crystals are too, a shift tells as much of that top as of the atom's charge. Counted from the Fermi level, as most spectra are, the line would lie higher by up to that top's real distance from the conduction band. The top is r²SCAN's, whose error differs between kinds of state, so a small shift between two crystals with unlike tops may be the functional's.", "The 4f electrons of Tm are held in the core, so the line is counted from a valence band's top that leaves out their levels, though those may be the real crystal's highest filled ones.", "A positive shift is a higher binding energy than the reference's. The initial-state part is from the level's depth in the ground state, and the screening part is positive where the hole is screened less well than in the reference. Satellites, vibrations and surfaces are left out.", "The level's depth is from the crystal's own cell, and the screening part from two runs of the supercell with the same settings, with the hole and without. There the hole's atom is a species of its own, and the others may have softer PAW files.", "The reference was calculated at its measured structure.", "The remaining notes are on the crystal's structure and ground state.", "Tm is calculated as trivalent, with its 4f electrons held in the core, so their moment and levels are left out. Its PAW file is pslibrary's, regenerated with an added f projector that was set by agreement with VASP.", "Tm's empty 4f level may really lie below the conduction band, and narrow the gap.", "The gap in r²SCAN is usually too narrow, unless a real 4f level lies inside it."], "values": {"binding_energy_from_the_valence_band_top_eV": 132.44, "binding_energy_shift_eV": -1.76, "initial_state_part_eV": -3.45, "screening_part_eV": 1.69, "counted_from": "the valence band's top", "reference_counted_from": "the Fermi level"}, "structure": {"cell": {"a": 5.847, "b": 8.267, "c": 5.883}, "sites": [["Sr", "4d", 0, 0.2506, 0], ["Tm", "2a", 0, 0, 0.4759], ["Nb", "2b", 0, 0.5, 0.4731], ["O", "4c", 0.2538, 0, 0.1974], ["O", "4c", 0.2684, 0, 0.7201], ["O", "4d", 0, 0.2611, 0.4546]], "relaxed_in": "r²SCAN", "starting_structure": "a calculated one from the Materials Project"}, "ground_state": {"method": "r²SCAN", "program": "our DFT code", "energy_above_hull_meV_per_atom": 53, "magnetic_order_without_4f_moments": "none"}, "notes_on_the_results": {"notes": ["The remaining notes are on the crystal's structure and ground state.", "The crystal's relaxation began in space group Pnn2 with 20 atoms in the primitive cell, and ended within 0.03 Å of the higher symmetry of space group Imm2.", "The crystal lies 53 meV per atom above another structure of this formula, one built by analogy with a form of Sr₂LuNbO₆, in space group P2_1/c."]}, "run_times": {"this_property": ["Our DFT code, r²SCAN DFPT permittivity and Born charges with their ground state (10 atoms, 4×4×4 k-mesh, 4×4×4 k-mesh for the field's response in a reduced basis, 8×8×8 k-mesh for the sum of the electric susceptibility): 61 s on 16 vCPUs (AMD EPYC).", "pydefect, image-charge correction: 2 s on 4 vCPUs (AMD EPYC).", "Its runs, timed or not, include those on its reference."]}}